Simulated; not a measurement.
{"property": "formation energy and charge levels of a defect in a 2D semiconductor or insulator", "host": "monolayer MoTe₂ (2H)", "formula": "MoTe2", "defect": "N on a site of Te beside N on a site of Te across the layer", "symbol": "N_Te–N_Te(across)", "series": ["Atoms on a site of Te, beside another of the same across the layer, in monolayer MoTe₂, with what is put in changing", "Monolayers with N on the site of an anion beside N on the site of an anion across the layer, with the host changing"], "method": "Plane-wave PAW DFT in our DFT code, on a free-standing monolayer that repeats only in its plane, with no symmetry and no vibrations. r²SCAN+rVV10 made 61 rough relaxations in a cell of 36 sites at one k-point, from different sites, remade bonds, random moves and net spins, and from the lowest neutral shapes among 120 relaxations in a learned potential. The search had no starts from the learned potential PET-MAD. In 3,051 other cases its starts gave a neutral form over 0.1 eV (4% of a typical gap) below the other first starts' in 1.0%, and such a form of another defect in 2.4%. That test covered only neutral states. r²SCAN+rVV10 relaxed the lowest few at each charge in the main cell of 108 sites at Γ, and HSE06, which has no dispersion here, relaxed the lowest few of those, and each charge's shape at the next. r²SCAN+rVV10 also tried HSE06's lowest. rev-vdW-DF2 relaxed only r²SCAN+rVV10's lowest, or failing that HSE06's. Each of these three functionals has its own lattice, which is held. Forces were brought under 0.025 eV/Å. The charges from −2 to +2 were tried. The screened hybrid is a single point on HSE06's structure. It is r²SCAN with a share of exact exchange that follows the sheet's calculated screening, from 5% at short range to 100% at long range. Spin–orbit coupling is only in the values that name it, which are single points with any moment along the normal. Each listed charge's lowest state in the main cell was tested by our DFT code's search for lower electronic states. A charged cell is corrected to a lone defect by our own form of the dielectric-slab correction (after Komsa and others, Phys. Rev. X 4, 031044), with r²SCAN+rVV10's static polarisabilities and the far atoms' potentials.", "lab_check_and_known_error": "This kind missed its lab check for levels, sites and ionisation energies, and passed it for the type of doping. The levels were measured by tunnelling in Mo and W dichalcogenides on substrates, while these sheets are free, and are themselves uncertain by 0.1 to 0.35 eV. With spin–orbit shifts added, HSE06's one-electron levels missed 21 measured depths by 0.30 eV on average (14% of the gap, against a mark of 10%), mostly by being shallower, and ordered 87% of clearly different pairs rightly. Its charge transition levels missed 12 by 0.29 eV (15%), the screened hybrid's by 0.27 (14%), and both ordered only 55% rightly. HSE06 had the measured type of doping in 24 of 26 cases, and the site, shape or spin in 10 of 14, some of them measured on thicker crystals, and two hosts' ionisation energies missed by 3% on average. Before doubtful measurements were set aside those were 25 of 29, 10 of 15 and, for three hosts, 6%. No formation energy was checked against a measurement. In r²SCAN+rVV10, and mostly in Mo and W dichalcogenides, a cell about twice as large moved formation energies and levels by 0.02 eV on average (under 1% of the mean energy or gap), though a shallow carrier's can move by 0.2. In that functional VASP repeated 49 formation energies to 0.02 eV on average (0.7% of their mean size), and 99 levels to under 0.01 eV (0.3% of the gap). In 59 cases from across this kind, a search with three times the starts found an HSE06 state that was over 0.1 eV lower (4% of a typical gap) at 10 of 195 charges, by up to 0.85 eV, though at none in a Mo or W dichalcogenide.", "definitions": "A defect counts as named while its guests stay near their sites and no other atom leaves its own by most of a bond. Other defects of the same atoms, such as swaps, weren't searched in full. Charge transition levels are thermodynamic, between the lowest shapes and spins found at each charge, and include the weakly screened energy of charging a sheet in vacuum. Of the band gaps, only the screened hybrid's and G₀W₀'s have that energy too, so a level just beyond another method's edge (a negative depth) can be inside a free sheet's gap. The screened hybrid's depths can be a few tenths of an eV too large, as its gap is mostly wider than G₀W₀'s and lacks spin–orbit coupling. A substrate or a dielectric would narrow the gap, and make donors and acceptors shallower. A carrier spreads over the cell if its mean weight on the outer half of the atoms is over 60% of that on all. A charge that is only such a carrier isn't counted, and a method that doesn't hold a charge has no value for its levels. A defect that is positive at mid-gap acts as a donor, and one that is negative as an acceptor, while a neutral one may still be a deep trap. There two charges are given where a level lies within 0.1 eV, and a neutral defect's spread carrier counts as given up. The screening length is 2π times the in-plane polarisability. One-electron levels are Kohn–Sham eigenvalues above that method's valence band, aligned by the far atoms with no charge correction. They're among the ten bands on either side of the last filled one, less those that spread over the cell. Without spin or spin–orbit coupling each holds two electrons. HSE06's solid reservoirs have r²SCAN+rVV10's cells, which are scaled to its own minimum unless they hold layers, chains or molecules. In a limit that is rich in one of the host's elements, the monolayer sets the other's, and no further compound is considered. A method in which the monolayer is unstable against its elements has no such limits. Heights count from the bent sheet, and nearest atoms are in Å from the defect's middle, with z along the normal. Moments are Hirshfeld's. A small v is a vacancy.", "notes": ["N_Te–N_Te(across)(-1) is counted, in r²SCAN+rVV10 and the runs that start from it, with another shape. There: One N lies 0.59 Å inwards from a site of Te, with 3 Mo at 1.98 and 2.04 (×2) Å. One N lies 0.59 Å inwards from a site of Te, with 3 Mo at 1.98 and 2.04 (×2) Å. The two sites are 3.58 Å apart, one above the other. Of the host's atoms, these have drawn together: Mo–Mo from 3.54 to 2.79 Å (×2) and Mo–Mo from 3.54 to 2.87 Å. The N and the other N are 2.41 Å apart.", "N_Te–N_Te(across)(-1) has opposed moments in HSE06, which favours them, so it may be a broken-symmetry stand-in for the true spin state. Its largest moment is 0.6 μB there, and 0.4 in r²SCAN+rVV10.", "At the charge +2, r²SCAN+rVV10 didn't hold a further hole at the defect.", "At the charge +1, r²SCAN+rVV10 didn't hold a further hole at the defect."], "host_values": {"lattice_constants_Å": {"HSE06": [3.512], "r²SCAN+rVV10": [3.54], "rev-vdW-DF2": [3.538]}, "bonds_in_HSE06_Å": {"Mo–Te": [2.7]}, "band_gap_eV": {"HSE06": 1.57, "screened hybrid": 1.9, "r²SCAN+rVV10": 1.17, "rev-vdW-DF2": 1.11, "r²SCAN+rVV10 with spin–orbit coupling": 1.04, "G₀W₀ from r²SCAN, on HSE06's structure": 1.67}, "valence_band_from_the_vacuum_eV": {"HSE06": -5.22, "screened hybrid": -5.4, "r²SCAN+rVV10": -5.08, "rev-vdW-DF2": -5.08, "r²SCAN+rVV10 with spin–orbit coupling": -4.95}, "static_screening_length_in_r²SCAN+rVV10_Å": 67.6, "carriers_trapped_by_the_perfect_sheet": {"about": "In the same cells and methods, the sheet with no defect was searched for a pair of holes or of electrons that traps itself, from joined atoms and broken bonds, and in HSE06 for a single carrier, from a few distortions. A positive depth means that they are lower trapped than in the band, and a negative one that the state is metastable. No barrier to trapping was calculated, and none of this was checked against a measurement.", "states": [{"carriers": "an electron", "structure_in_HSE06": "No bond is made or broken. The largest moment is 0.78 μB, on Mo.", "transition": "(0/-1)", "below_the_conduction_band_eV": {"HSE06": -0.06, "screened hybrid": 0.02}}, {"carriers": "two electrons", "structure_in_HSE06": "No bond is made or broken. The largest moment is 0.80 μB, on Mo.", "transition": "(0/-2)", "below_the_conduction_band_eV": {"HSE06": -0.33, "screened hybrid": -0.24}}]}, "formation_energy_eV_per_formula_unit": {"HSE06": -1.0, "r²SCAN+rVV10": -0.66, "rev-vdW-DF2": -0.53}}, "formation_energy_when_neutral_eV": {"from N₂ gas and solid Te (P3_121)": {"HSE06": 2.23, "r²SCAN+rVV10": 1.63, "rev-vdW-DF2": 1.5}, "on the two limits": "They are lower bounds, since a guest's own compounds with the host's elements may form first, which can raise them by several eV.", "Mo-rich, with N from N₂ gas": {"HSE06": 1.23, "r²SCAN+rVV10": 0.97, "rev-vdW-DF2": 0.97}, "Te-rich, with N from N₂ gas": {"HSE06": 2.23, "r²SCAN+rVV10": 1.63, "rev-vdW-DF2": 1.5}}, "energy_to_part_it_into_its_two_neutral_defects_eV": {"HSE06": 0.31, "r²SCAN+rVV10": 0.0, "rev-vdW-DF2": -0.12}, "charge_with_the_Fermi_level_at_mid_gap": {"HSE06": "0", "screened hybrid": "0", "r²SCAN+rVV10": "0", "rev-vdW-DF2": "0"}, "charges_stable_within_the_gap": {"HSE06": [0, -2], "screened hybrid": [0, -2]}, "charge_transition_levels": [{"transition": "(0/-1)", "caution": "Some of these results are doubtful; see the notes after them.", "from_the_vacuum_eV": {"HSE06": -3.78, "screened hybrid": -3.71, "r²SCAN+rVV10": -3.83, "rev-vdW-DF2": -3.95, "r²SCAN+rVV10 with spin–orbit coupling": -3.84}, "above_the_valence_band_eV": {"HSE06": 1.43, "screened hybrid": 1.69, "r²SCAN+rVV10": 1.25, "rev-vdW-DF2": 1.13, "r²SCAN+rVV10 with spin–orbit coupling": 1.1}, "below_the_conduction_band_eV": {"HSE06": 0.13, "screened hybrid": 0.21, "r²SCAN+rVV10": -0.08, "rev-vdW-DF2": -0.02, "r²SCAN+rVV10 with spin–orbit coupling": -0.06}, "notes_on_the_results": {"caution": ["In HSE06 and the screened hybrid the perfect sheet's own level for trapped electrons is deeper than this one or within 0.2 eV of it, so in this step the defect holds them little better, if at all. At the charge -1, r²SCAN+rVV10 has another shape or spin than HSE06, and rev-vdW-DF2 starts from that. In HSE06 the charge -1 is never the lowest (negative U)."]}}, {"transition": "(-1/-2)", "from_the_vacuum_eV": {"HSE06": -3.84, "screened hybrid": -4.06, "r²SCAN+rVV10": -4.05, "rev-vdW-DF2": -4.09, "r²SCAN+rVV10 with spin–orbit coupling": -4.03}, "above_the_valence_band_eV": {"HSE06": 1.38, "screened hybrid": 1.34, "r²SCAN+rVV10": 1.02, "rev-vdW-DF2": 0.99, "r²SCAN+rVV10 with spin–orbit coupling": 0.92}, "below_the_conduction_band_eV": {"HSE06": 0.19, "screened hybrid": 0.56, "r²SCAN+rVV10": 0.15, "rev-vdW-DF2": 0.12, "r²SCAN+rVV10 with spin–orbit coupling": 0.12}, "notes_on_the_results": {"caution": ["At the charge -1, r²SCAN+rVV10 has another shape or spin than HSE06, and rev-vdW-DF2 starts from that. In HSE06 the charge -1 is never the lowest (negative U)."]}}, {"transition": "(0/-2)", "from_the_vacuum_eV": {"HSE06": -3.81, "screened hybrid": -3.88, "r²SCAN+rVV10": -3.94, "rev-vdW-DF2": -4.02, "r²SCAN+rVV10 with spin–orbit coupling": -3.93}, "above_the_valence_band_eV": {"HSE06": 1.41, "screened hybrid": 1.51, "r²SCAN+rVV10": 1.13, "rev-vdW-DF2": 1.06, "r²SCAN+rVV10 with spin–orbit coupling": 1.01}, "below_the_conduction_band_eV": {"HSE06": 0.16, "screened hybrid": 0.39, "r²SCAN+rVV10": 0.04, "rev-vdW-DF2": 0.05, "r²SCAN+rVV10 with spin–orbit coupling": 0.03}}], "agreement_of_the_methods": "HSE06, r²SCAN+rVV10 and rev-vdW-DF2 agree on the sign of the formation energy from the elements, and span 0.73 eV, or 33% of the largest. HSE06, screened hybrid, r²SCAN+rVV10 and rev-vdW-DF2 agree on its charge at mid-gap. From the vacuum, the 4 functionals' (0/-1) levels span 0.24 eV, or 15% of HSE06's gap. From the vacuum, the 4 functionals' (-1/-2) levels span 0.25 eV, or 16% of HSE06's gap. From the vacuum, the 4 functionals' (0/-2) levels span 0.21 eV, or 13% of HSE06's gap.", "states": [{"charge": 0, "method": "HSE06", "net_spin_μB": 0, "structure": "One N lies 1.06 Å inwards from a site of Te, with 1 N at 1.46 Å and 3 Mo at 2.04 Å. One N lies 1.06 Å inwards from a site of Te, with 1 N at 1.46 Å and 3 Mo at 2.04 Å. The two sites are 3.58 Å apart, one above the other. The N and the other N are 1.46 Å apart.", "Bader_charges_e": ["N -0.88", "N -0.88"], "one_electron_levels_in_the_gap_eV": {"HSE06": [], "r²SCAN+rVV10 with spin–orbit coupling": []}, "nearest_atoms": ["N 0.00 0.00 0.73", "N 0.00 0.00 -0.73", "Mo -1.65 0.95 0.00", "Mo 0.00 -1.91 0.00", "Mo 1.65 0.95 0.00", "Te 1.70 -2.98 -1.80", "Te -1.73 2.96 1.80", "Te -1.73 2.96 -1.80", "Te 1.70 -2.98 1.80", "Te 3.43 0.02 -1.80", "Te 1.73 2.96 1.80", "Te 1.73 2.96 -1.80", "Te -1.70 -2.99 1.80", "Te -1.70 -2.99 -1.80", "Te -3.43 0.02 1.80", "Te -3.43 0.02 -1.80", "Te 3.43 0.02 1.80", "Mo 0.00 3.97 0.00", "Mo 3.44 -1.99 0.00", "Mo -3.44 -1.99 0.00"]}, {"charge": -1, "method": "HSE06", "net_spin_μB": 1, "structure": "One N lies 1.07 Å inwards from a site of Te, with 1 N at 1.43 Å and 3 Mo at 2.05 Å. One N lies 1.07 Å inwards from a site of Te, with 1 N at 1.43 Å and 3 Mo at 2.05 Å. The two sites are 3.58 Å apart, one above the other. The N and the other N are 1.44 Å apart.", "largest_moments_μB": ["Mo 0.62", "Mo 0.62", "Mo -0.50", "Mo 0.10", "Mo 0.10", "Mo 0.08", "Mo 0.08"], "Bader_charges_e": ["N -0.87", "N -0.87"], "one_electron_levels_in_the_gap_eV": {"HSE06": ["0.80: up, filled, 72% on Mo, 24% on Te", "0.14: down, filled, 69% on Mo, 27% on Te"], "r²SCAN+rVV10 with spin–orbit coupling": ["0.26: empty"]}, "charge_correction_eV": 0.65, "nearest_atoms": ["N 0.00 0.00 0.72", "N 0.00 0.00 -0.72", "Mo -1.66 0.96 0.00", "Mo -0.09 -1.92 0.00", "Mo 1.62 1.04 0.00", "Te -1.75 2.98 -1.80", "Te -3.45 0.03 -1.80", "Te -1.75 2.98 1.80", "Te -3.45 0.02 1.80", "Te 1.67 -2.96 -1.79", "Te 3.40 0.04 -1.79", "Te 1.67 -2.97 1.78", "Te 3.40 0.04 1.79", "Te 1.72 3.03 1.80", "Te 1.72 3.03 -1.80", "Te -1.76 -3.01 1.80", "Te -1.76 -3.01 -1.80", "Mo 3.46 -2.00 0.00", "Mo -0.03 4.02 0.00", "Mo -3.50 -1.98 0.00"], "next_states_found": [{"higher_by_eV": {"HSE06": 0.2}, "net_spin_μB": 1, "structure": "One N lies 0.59 Å inwards from a site of Te, with 3 Mo at 1.96 and 2.03 (×2) Å. One N lies 0.59 Å inwards from a site of Te, with 3 Mo at 1.96 and 2.03 (×2) Å. The two sites are 3.58 Å apart, one above the other. Of the host's atoms, these have drawn together: Mo–Mo from 3.51 to 2.76 Å (×2) and Mo–Mo from 3.51 to 2.86 Å. The N and the other N are 2.40 Å apart."}]}, {"charge": -2, "method": "HSE06", "net_spin_μB": 0, "structure": "One N lies 0.59 Å inwards from a site of Te, with 3 Mo at 2.01 Å. One N lies 0.60 Å inwards from a site of Te, with 3 Mo at 2.01 Å. The two sites are 3.58 Å apart, one above the other. Of the host's atoms, these have drawn together: Mo–Mo from 3.51 to 2.80 Å (×3). The N and the other N are 2.38 Å apart.", "Bader_charges_e": ["N -1.17", "N -1.17"], "one_electron_levels_in_the_gap_eV": {"HSE06": ["0.16: filled, 64% on Mo, 29% on Te, 7% on N"], "r²SCAN+rVV10 with spin–orbit coupling": ["0.10 (×2): filled"]}, "charge_correction_eV": 2.66, "nearest_atoms": ["N 0.00 0.00 1.19", "N 0.00 0.00 -1.19", "Mo 0.00 -1.62 0.00", "Mo -1.40 0.81 0.00", "Mo 1.40 0.81 0.00", "Te -1.71 2.92 1.77", "Te -1.71 2.92 -1.77", "Te 1.68 -2.94 1.77", "Te 1.68 -2.94 -1.77", "Te 3.38 0.02 1.77", "Te 3.38 0.02 -1.77", "Te 1.71 2.92 1.77", "Te 1.71 2.92 -1.77", "Te -1.68 -2.94 1.77", "Te -1.68 -2.94 -1.77", "Te -3.38 0.02 1.77", "Te -3.38 0.02 -1.77"]}], "lowest_neutral_shapes_of_the_search": [{"method": "r²SCAN+rVV10, roughly, in the small cell", "above_the_lowest_eV": 0.0, "net_spin_μB": 0, "structure": "One N lies 1.05 Å inwards from a site of Te, with 1 N at 1.48 Å and 3 Mo at 2.06 Å. One N lies 1.05 Å inwards from a site of Te, with 1 N at 1.48 Å and 3 Mo at 2.06 Å. The two sites are 3.58 Å apart, one above the other. The N and the other N are 1.48 Å apart."}, {"method": "r²SCAN+rVV10, roughly, in the small cell", "above_the_lowest_eV": 0.85, "net_spin_μB": 0, "structure": "One N lies 0.59 Å inwards from a site of Te, with 3 Mo at 1.99 and 2.04 (×2) Å. One N lies 0.60 Å inwards from a site of Te, with 3 Mo at 1.99 and 2.04 (×2) Å. The two sites are 3.58 Å apart, one above the other. Of the host's atoms, these have drawn together: Mo–Mo from 3.54 to 2.80 Å (×2) and Mo–Mo from 3.54 to 2.87 Å. The N and the other N are 2.39 Å apart."}], "run_times": ["r²SCAN+rVV10 single point in our DFT code (36 atoms): 14 s on 4 vCPUs (AMD EPYC).", "r²SCAN+rVV10 rough relaxations of the search, up to eight in turn, in our DFT code, 13 runs (36 atoms): 32 to 1,314 s each on 4 vCPUs (AMD EPYC, AMD EPYC 9755, Intel Xeon).", "relaxations with a learned potential, and not DFT (36 atoms): 8 s on one shared H100.", "r²SCAN+rVV10 single point in our DFT code, 5 runs (108 atoms): 46 to 214 s each on 16 vCPUs (AMD EPYC, AMD EPYC 9755, Intel Xeon 6975P-C).", "r²SCAN+rVV10 relaxation in our DFT code, 7 runs (108 atoms): 184 to 765 s each on 16 vCPUs (AMD EPYC 9755, Intel Xeon 6975P-C).", "HSE06 single point in our DFT code (108 atoms): 408 s on 16 vCPUs (AMD EPYC).", "HSE06 relaxation in our DFT code, 5 runs (108 atoms): 17 to 48 s each on one H100.", "HSE06 search for a lower electronic state in our DFT code, 3 runs (108 atoms): 92 to 111 s each on one H100.", "r²SCAN+rVV10 search for a lower electronic state in our DFT code, 4 runs (108 atoms): 994 to 1,365 s each on 16 vCPUs (AMD EPYC 9755).", "screened hybrid single point in our DFT code (108 atoms): 43 s on one H200.", "screened hybrid single point with a search for a lower electronic state in our DFT code, 3 runs (108 atoms): 60 to 191 s each on one H100.", "rev-vdW-DF2 single point in our DFT code (108 atoms): 52 s on 16 vCPUs (AMD EPYC).", "rev-vdW-DF2 relaxation with a search for a lower electronic state in our DFT code, 3 runs (108 atoms): 179 to 601 s each on 16 vCPUs (AMD EPYC 9755, Intel Xeon 6975P-C).", "r²SCAN+rVV10 spin–orbit single point in our DFT code (108 atoms): 17 s on one H100.", "r²SCAN+rVV10 spin–orbit single point with a search for a lower electronic state in our DFT code, 3 runs (108 atoms): 27 to 68 s each on one H100."]}